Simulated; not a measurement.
{"fragment": "SiF3", "formula": "SiF3", "face": "C49-TiSi₂(021)", "about": "Part of a network of reactions for the thermal atomic layer deposition of TiSi2 on itself. The slab was cut from the crystal at rev-vdW-DF2's lattice (a = 3.537, b = 13.585, c = 3.572 Å), and is 8.6 Å thick, with its lowest 56% of atoms held and Si outermost. In rev-vdW-DF2 it had the lowest surface energy, by only 0.1%, of 34 endings of 9 low-index faces that aren't polar, each in its smallest cell, at chemical potentials midway between those of the film's equilibria with its two neighbouring solids. In rev-vdW-DF2's tests of this slab with Cl, CO and an adatom, a finer k-mesh than the energies' moved an energy of adsorption by up to 0.010 eV (0.7%), a wider cell (where the site was the same) by 0.01 eV (0.8%), and more held layers by 0.04 eV (3.3%), where the percentages are of those energies' mean size. By rev-vdW-DF2's static energies this ending would take up more Si even at the film's Si-poor limit, so a lone fragment here binds to a face that would probably be partly covered. The solid TiSi2 of a cycle's reactions is the usual form, against which this one's static energy is -0.015 eV an atom in rev-vdW-DF2. The film is taken to be this form of the crystal, though it may grow in another, or be amorphous.", "method": "Plane-wave PAW DFT. rev-vdW-DF2 made the structures and vibrations, from starts that learned potentials proposed, and r²SCAN+rVV10, optB88-vdW and RPBE are single points on those structures. optB88-vdW is close kin to rev-vdW-DF2, so their agreement shows little, and RPBE has no dispersion, so it binds large fragments too weakly. A star marks what is adsorbed. Each fragment is alone in its cell on a clean face, where a film that grows is crowded and rough. Energies are electronic, with no zero-point energy unless they say so. The slab is Ti30Si60, with its lowest 50 atoms held, in a cell of 1.36 nm² by 25 Å, with a dipole correction. Its k-mesh is 2×2 shifted for structures and 3×3 for energies, which are extrapolated from a Gaussian smearing of 0.2 eV. Each energy had a search for lower electronic states. rev-vdW-DF2's also tested for a magnet, and the other methods have spin only where it found one. Free molecules and solids were relaxed in rev-vdW-DF2 too, in cells and meshes of their own, and each method has one cutoff for them and the slab. Atoms count as bonded within 1.22 times the sum of their covalent radii plus 0.1 Å, and hollows of different stacking aren't told apart. Wavenumbers are with the slab held still, so by the reduced mass the stretch of a bond to one of its atoms is too low, by up to about half where that atom is much the lighter.", "search": "The learned potential PET-MAD relaxed 112 starts, which were made by docking it at random sites. It then tried 64 changes to the lowest. Another learned potential relaxed 144 more starts. DFT relaxed 5 of the proposed structures.", "known_errors": ["Against 9 binding energies of H, O and small molecules on Ru, Rh and Ir, derived from measurements, the mean absolute error was 0.33 eV (29% of the mean size) in rev-vdW-DF2, 0.49 (43%) in r²SCAN+rVV10, 0.33 (29%) in optB88-vdW and 0.29 (25%) in RPBE. In rev-vdW-DF2, all of them were too strong. RPBE's error is mostly that of NH₃ and two alkanes, which it binds too weakly or not at all. In rev-vdW-DF2, 7 differences between them of over 0.2 eV (0.61 on average) were 25% off, and 100% had the right sign. So rev-vdW-DF2 missed our pass mark (0.2 eV and 25%, with differences under 50% off and 85% right in sign). Trends between faces are barely tested. No measured case had a halogen, a precursor or a large ligand, or was on Mo or a compound.", "A random 75 early fragments were searched again, about three times as hard and from another seed. In rev-vdW-DF2 that found a state over 0.1 eV lower (3% of a mean formation energy) in 6 of them, by at most 0.8 eV. The larger ones among them had had about 50 to 65 starts on PET-MAD, where later ones have 112."], "first_starts_that_became_something_else_on_PET-MAD": {"SiF2* + F*": 2}, "formation_energy_eV": {"reaction": "3 HF(g) + SiH4(g) → SiF3* + 3.5 H2(g)", "rev-vdW-DF2": -4.46, "r²SCAN+rVV10": -4.82, "optB88-vdW": -4.65, "RPBE": -3.62, "range": "1.20 eV, 27% of their mean size (0.36 eV without RPBE)", "signs": "agree"}, "in_rev-vdW-DF2": {"bonded": "Si to 1 Si", "bonds_to_the_slab_Å": {"Si2–Si(s)": [2.33]}, "own_bonds_Å": {"F1–Si2": 1.61, "Si2–F3": 1.59, "Si2–F4": 1.59}, "bader_charge_e": -0.38, "bader_charges_e": {"F1": -0.88, "Si2": 2.2, "F3": -0.85, "F4": -0.85}, "work_function_eV": {"clean": 4.95, "with_it": 5.19}, "largest_move_of_a_slab_atom_Å": 0.22, "wavenumbers_cm-1": "28 39 46 129 141 161 287 299 428 775 876 903", "poses_and_their_eV_above_it_on_the_structures_mesh": [["Si to 1 Si", 0.0], ["Si to 1 Si and 1 Ti", 0.37]], "structure_Å": "F1 0.00 0.00 1.94; Si2 -1.05 -1.21 1.80; F3 -0.41 -2.44 2.60; F4 -2.35 -0.77 2.61; Si(s) -1.50 -1.73 -0.42"}, "run_times": ["a search for a fragment's poses with the learned potential PET-MAD (94 atoms): 326 s on 16 vCPUs (AMD EPYC).", "relaxations with a learned potential, and not DFT (94 atoms): 17 s on one shared H100.", "rev-vdW-DF2 relaxation of a slab, 6 runs (90 to 94 atoms): 52 to 319 s each on 16 vCPUs (AMD EPYC, Intel Xeon).", "rev-vdW-DF2 single point on a slab, with a search for lower electronic states, 3 runs (90 to 94 atoms): 31 to 283 s each on 16 vCPUs (AMD EPYC, Intel Xeon).", "r²SCAN+rVV10 single point on a slab, with a search for lower electronic states, 2 runs (90 to 94 atoms): 119 to 161 s each on 16 vCPUs (AMD EPYC).", "optB88-vdW single point on a slab, with a search for lower electronic states, 2 runs (90 to 94 atoms): 33 to 49 s each on 16 vCPUs (AMD EPYC).", "RPBE single point on a slab, with a search for lower electronic states, 2 runs (90 to 94 atoms): 44 to 124 s each on 16 vCPUs (AMD EPYC, Intel Xeon).", "rev-vdW-DF2 force constants of an adsorbate by finite differences in the DFT code (94 atoms): 363 s on 16 vCPUs (AMD EPYC)."]}